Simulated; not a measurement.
{"formula": "Fe2(HPO3)F2", "space_group": "Pnma", "property": "refractive index and optical absorption", "method": {"name": "r²SCAN+U by independent particles, moved to HSE06's gap, without excitons, local fields, phonons or spin–orbit coupling", "program": "dft", "known_error": "We have no test on magnets, and in our tests on 54 other crystals with direct gaps over 1.2 eV, it missed the refractive index measured below the gap by 3% on average."}, "notes": ["In a magnet one shift for all transitions is crude, and those within an ion's own shell, which colour many such crystals, are missing.", "The onsets share the error of HSE06's gap. In our tests on 44 magnetic insulators of 3d metals, HSE06 missed the measured gap, mostly an edge of absorption, by 0.7 eV on average, and was usually too wide.", "Coordinates of k are in the reciprocal axes of the conventional cell.", "The remaining notes are on the crystal's structure and ground state.", "In our tests on oxides, the gap in r²SCAN with a U missed measured ones by 0.5 eV on average, and was about as often too wide as too narrow.", "r²SCAN+U can choose the wrong magnetic order, or give one to a crystal that really has none."], "caution": "Some of these results are doubtful; see the notes after them.", "structure": {"cell": {"a": 7.347, "b": 10.058, "c": 5.496}, "sites": [["Fe", "8d", 0.0979, 0.0617, 0.2476], ["H", "4c", 0.2579, 0.25, 0.8149], ["P", "4c", 0.3366, 0.25, 0.5847], ["O", "4c", 0.1821, 0.25, 0.3935], ["O", "8d", 0.0469, 0.6243, 0.0641], ["F", "8d", 0.1524, 0.5465, 0.5817]], "relaxed_in": "r²SCAN+U (U = 2.5 eV on Fe)", "starting_structure": "a calculated one from the Materials Project"}, "values": {"refractive_index_at_long_wavelengths": 1.67, "electronic_permittivity": 2.77, "refractive_index_at_589_nm": 1.68, "refractive_index_at_589_nm_by_polarisation": {"along a": 1.68, "along b": 1.7, "along c": 1.67}, "birefringence_at_long_wavelengths": 0.032, "birefringence_at_589_nm": 0.034, "abbe_number": 52, "onset_of_direct_absorption_at_1_per_μm_eV": 4.17, "onset_above_band_gap_eV": 0.1, "onset_of_direct_absorption_at_10_per_μm_eV": 6.77, "direct_absorption_at_589_nm_per_μm": 0, "efficiency_of_an_ideal_solar_cell_0.5_μm_thick_by_direct_absorption_percent": 0.0}, "ground_state": {"method": "r²SCAN+U", "program": "dft", "energy_above_hull_meV_per_atom": 0, "magnetic_order": "antiferromagnetic"}, "notes_on_the_results": {"notes": ["Every transition is moved up by 0.69 eV, which makes the least direct gap 4.07 eV, as in HSE06. That is also its band gap.", "The transition across r²SCAN+U's least direct gap, at the zone-boundary point k = (0, 0, 0.5), is forbidden or nearly so: its Kane energy 2|p|²/m is under 0.01 eV. No transition at that point up to 3.0 eV higher has a mean Kane energy of 1 eV.", "Some polarisation reaches 1 per μm at 4.15 eV, but from 4.49 to 4.69 eV none does, and only at 5.03 eV do they all. By axis, it is first reached at 5.03 eV along a, 4.15 eV along b and 4.36 eV along c. In between, the strongest absorption falls back to 0.34 per μm, at 4.60 eV.", "Up to 11 eV, the mean ε₂, smoothed by 0.1 eV, has a peak of 2.9 at 10.1 eV.", "A weaker band lies below the main absorption, and the onset at 1 per μm may be either's."]}, "run_times": {"this_property": ["HSE06 single point with band energies (36 atoms, 18 k-points, bands at 6 k-points, spin-polarised): 1.8 min on 16 vCPUs (AMD EPYC).", "r²SCAN+U single point with independent-particle optics (36 atoms, 96 k-points, 48-point k-mesh for the optics, 274 bands, k·p interpolation between the k-points, spin-polarised): 2.1 min on 16 vCPUs (AMD EPYC).", "r²SCAN+U single point with independent-particle optics (36 atoms, 96 k-points, 1 k-point for the optics, 93 empty bands, spin-polarised): 2.6 min on 16 vCPUs (AMD EPYC).", "Together these used 1.8 vCPU-hours."]}}